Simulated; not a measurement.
{"formula": "BiSnBS4", "space_group": "P2_1", "property": "point defect", "of": {"defect": "B vacancy"}, "method": {"name": "HSE06 supercell at one k-point, with the atoms held where r²SCAN+rVV10 left them after a search in PBEsol, and corrected for its size", "program": "VASP 6.6.1, with our DFT code for the band gap and the permittivities, and pydefect 0.10.1 for the correction"}, "notes": ["Charges from +1 to −3 were calculated, in a supercell of 56 atoms whose images lie 11.2 Å apart. There, at one mean-value k-point, away from Γ, VASP relaxed 25 defect structures with PBEsol, and then, with r²SCAN+rVV10, the best at each charge that the defect held. A relaxation stops, often at its first step in the second functional, once it is predicted to gain under 4 meV more in the first or 8 meV in the second, and that gain is counted. One that runs out of steps may have up to 50 meV left. The size correction (after Kumagai and Oba) uses a static permittivity of 11 to 56 by axis.", "Only the nearest neighbours are listed, so longer bonds may be left out.", "The remaining notes are on the crystal's structure and ground state.", "Without spin–orbit coupling, the gap in r²SCAN+rVV10 of a compound of Pb, Bi or Po can be far wider than the real one, as it is in PbTe and Bi₂Te₃.", "With spin–orbit coupling a gap in r²SCAN+rVV10 is usually too narrow, so it needn't be nearer the real one than the gap without."], "caution": "Some of these results are doubtful; see the notes after them.", "values": {"host_band_gap_eV": 2.05, "stable_charges": [1, -1, -3], "transition_levels": [{"charges": "+1/-1", "above_valence_band_eV": 0.81, "below_conduction_band_eV": 1.24}, {"charges": "-1/-3", "above_valence_band_eV": 1.2, "below_conduction_band_eV": 0.85}]}, "structure": {"cell": {"a": 5.979, "b": 6.267, "c": 9.124, "beta": 107.63}, "sites": [["Bi", "2a", 0.1919, 0, 0.355], ["Sn", "2a", 0.2301, 0.0724, 0.9426], ["B", "2a", 0.3468, 0.4963, 0.3032], ["S", "2a", 0.0651, 0.4929, 0.3398], ["S", "2a", 0.0967, 0.4801, 0.9218], ["S", "2a", 0.4931, 0.251, 0.2826], ["S", "2a", 0.5035, 0.7403, 0.2988]], "relaxed_in": "r²SCAN+rVV10", "starting_structure": "a guess, made by putting other elements into another crystal's structure, and relaxing or resizing it with learned potentials"}, "ground_state": {"method": "r²SCAN+rVV10", "program": "our DFT code", "energy_above_hull_meV_per_atom": 0, "magnetic_order": "none"}, "notes_on_the_results": {"notes": ["VASP then ran HSE06 on six of the defect's structures and on the perfect cell, with the atoms held. Those are the states that were stable in r²SCAN or might become so, and the hybrid hasn't tested any other charge. The valence-band top is the perfect cell's highest level, moved by r²SCAN's step from its k-point to the true top, and the gap of 2.1 eV is HSE06's by our DFT code. These values leave out spin–orbit coupling, which narrows the ground state's gap by 0.18 eV.", "As the Fermi level rises through the gap, the defect's charge goes from +1 to −1, then −3. (+1/−1) lies 0.81 eV above the valence-band top and 1.24 eV below the conduction-band bottom. It takes more than one electron at once (negative U), and there the charge 0 lies 0.51 eV higher. (−1/−3) lies 1.20 eV above the valence-band top and 0.85 eV below the conduction-band bottom. It takes more than one electron at once (negative U), and there the charge −2 lies 0.67 eV higher.", "Counting from the valence-band top, the study from r²SCAN+rVV10's energies, in the same gap, has (+1/−1) at 0.74 eV; (−1/−3) at 1.09 eV.", "At a charge of −3, one Sn atom nearby moves 1.0 Å towards the site, and then has 4 S at 2.57 to 3.09 Å. At a charge of −1, one S atom nearby moves 1.1 Å towards the site, and then has 1 S at 2.07 Å, while one other S atom moves 0.8 Å away from the site. At a charge of +1, one S atom nearby moves 1.4 Å, into the empty site, and then has 2 S at 2.03 to 2.09 Å.", "At a charge of +1 at least one starting structure didn't settle, or rearranged the whole cell, and is left out. At a charge of −1 or above, the vacancy's holes can bond the anions around it in many ways. So further starting structures brought those anions together, or moved one towards the empty site. The most promising new structures, if any, were also relaxed in r²SCAN+rVV10, and count where it finds them clearly lower. A still lower one isn't ruled out."], "on_the_method": {"known_error": "This sort of defect wasn't checked systematically, but donors' levels deeper than 0.1 eV were 0.3 eV from measured ones on average, and anion vacancies' 0.5 eV."}}, "run_times": {"this_property": ["Our DFT code, r²SCAN single point, 2 runs (14 atoms): 10 s (30 k-points) and 26 s (120 k-points) on 4 vCPUs (AMD EPYC).", "Our DFT code, r²SCAN single point with band energies (14 atoms, 30 k-points, bands at 100 k-points): 16 s on 16 vCPUs (AMD EPYC).", "Our DFT code, r²SCAN single point with band energies, 2 runs (14 atoms, 30 k-points): 22 s (bands at 35 k-points) and 26 s (bands at 40 k-points) on 4 vCPUs (AMD EPYC).", "Our DFT code, HSE06 single point with band energies (14 atoms, 30 k-points, bands at 5 k-points): 88 s on 16 vCPUs (AMD EPYC).", "Our DFT code, r²SCAN single point with band energies (14 atoms, 60 k-points, bands at 4 k-points): 20 s on 4 vCPUs (AMD EPYC).", "Our DFT code, r²SCAN DFPT Γ-point phonons, permittivity and Born charges with their ground state (14 atoms, 60 k-points, further k-points of its own for the field's response): 61 s on 16 vCPUs (AMD EPYC).", "Our DFT code, r²SCAN DFPT Γ-point phonons with their ground state (14 atoms, 200 k-points): 87 s on 16 vCPUs (AMD EPYC).", "pydefect, finite-size charge corrections, 40 runs: 2 to 5 s each on 4 vCPUs, summing to 95 s.", "Its runs, timed or not, include those on the perfect crystal, and the semilocal search for the defect's structures."]}}